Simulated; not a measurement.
{"material": "amorphous Si₈₇Ta₁₃ oxide", "family": "silicate, aluminate and oxynitride glasses", "design": {"Al": 0, "Mg": 0, "Sr": 0, "La": 0, "Y": 0, "Sc": 0, "Ta": 13, "Ti": 0, "nitrogen": 0}, "nominal_atomic_percent": {"Si": 28.39, "Ta": 4.24, "O": 67.37}, "method": "A learned potential (a NEP fitted to r²SCAN) cooled 16 melts of about 400 atoms from 4057 K at 7 K/ps in LAMMPS. Anions were kept from pairing in the melts, and any percentage of N in the name is of the anions. The densities and neighbours are the potential's, at 300 K, over the 16 that stayed amorphous. The mean coordination counts the anions around a cation, which lie within 2.1 Å of Si and 2.6 Å of Ta. The neighbours are counted in the same way. The rest are means over small cells, which the potential quenched faster. r²SCAN in the DFT code relaxed the atoms without spin, in a cell whose volume the potential had set, and HSE06 was run on the result. A gap lies between a cell's highest filled and lowest empty levels at Γ, so tail and defect states count. The formation energy is from the elements' crystals and O₂ and N₂ molecules, with no correction. The quench is many orders of magnitude faster than any real melt's, and the glass has no hydrogen or pores, so a deposited film may be denser or lighter. This composition may crystallise or unmix when it is really melted.", "check_against_measurements": {"summary": "This method's density was compared with 56 measurements on bulk silicate, aluminate and oxynitride glasses, of which 23 were new after the potential's last refit. It was 4% low on average and 11% low at worst, in the only glass with Ta, and a change between two glasses was off by 3.7% (root mean square). Only one glass had Ti, and every one with nitrogen also had Mg, Sr, Sc, Y or La. The number density is the same quantity over the known mean mass, so it has the same errors. No deposited film was compared, and nor was any gap, formation energy or coordination number.", "properties": {"density": {"bar": "met", "least_change_taken_as_resolved": "8%"}, "number density": {"bar": "met", "least_change_taken_as_resolved": "8%"}}}, "density_g_per_cm3": {"mean": 2.836, "standard_error": 0.017}, "atoms_per_nm3": {"mean": 64.596, "standard_error": 0.329}, "mean_coordination": {"mean": 4.134, "standard_error": 0.004}, "formation_energy_ev_per_atom": {"mean": -2.923, "standard_error": 0.006}, "r2scan_gap_ev": {"mean": 4.779, "standard_error": 0.114}, "hse06_gap_ev": {"mean": 5.973, "standard_error": 0.121}, "each_glass_density_g_per_cm3": [2.835, 2.777, 2.801, 2.839, 2.835, 2.956, 2.86, 2.811, 2.857, 2.747, 2.817, 2.755, 2.916, 2.894, 2.732, 2.94], "neighbours": {"Si": {"O": {"number": 4.002, "distance_angstrom": 1.624}}, "Ta": {"O": {"number": 5.018, "distance_angstrom": 1.938}}}, "small_cells": {"asked": 6, "relaxed": 6, "with_hse06": 6, "whose_relaxation_ended_early": 0, "with_crystalline_order": 0}, "run_times": ["a learned potential's quench at 7 K/ps in LAMMPS, 4 melts to a run, 4 runs (398 to 402 atoms): 3,020 to 3,561 s each on 4 vCPUs (AMD EPYC, Intel Xeon).", "a learned potential's quench of 6 small cells in LAMMPS (80 atoms): 198 s on 4 vCPUs (AMD EPYC).", "r²SCAN relaxation, 6 runs (79 to 83 atoms): 23 to 68 s each on 16 vCPUs (AMD EPYC, Intel Xeon).", "r²SCAN single point, 6 runs (79 to 83 atoms): 7 to 14 s each on 16 vCPUs (AMD EPYC, Intel Xeon).", "HSE06 single point, 6 runs (79 to 83 atoms): 13 to 46 s each on 16 vCPUs (AMD EPYC, Intel Xeon)."]}